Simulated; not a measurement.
{"material": "amorphous SiO₂/largely crystalline HfO₂ with an oxide layer of 75% Sn and 25% Nd", "family": "dipole layers between amorphous silica and largely crystalline hafnia", "design": {"dopant": "Sn", "codopant": "Nd", "share": 25}, "added_cations_1e14_per_cm2": {"Nd": 1.81, "Sn": 5.44}, "method": "Learned potentials made this structure. NEP89 quenched the two films, and PET-MAD relaxed them, and then, with every mass set to 25 u, melted the middle of the stack at 5000 K, held it at 3200 K for 4.5 ps, cooled it to 1400 K in 9 ps and then to 100 K, and relaxed it. r²SCAN in our DFT code at 500 eV (PAW, Γ point, dipole correction) then relaxed it for up to 12 steps, towards 0.12 eV/Å. Atoms tagged 0 stayed where the potentials put them, and those tagged 2 moved as one body. The undoped stacks' and crystalline oxides' values were calculated beforehand in our DFT code, with the same PAW files. A threshold shift is the vacuum step of a blank, which is the same stack with a layer of HfO₂, less this stack's. The learned potential is poor for open 4f shells, so it melted La in place of Nd, and only the DFT relaxation tells the two apart. There Nd is trivalent, with its 4f electrons held in the core, so their levels are left out of the gap.", "check_against_measurements": "This method missed its check: for six elements, differences between mean shifts were 0.32 V off, where 0.25 was allowed and predicting no change gives 0.44. That supports a large change's direction, and not its size. The other quantities are unchecked. No measured shift was compared for Nd. No measured shift was compared for Sn.", "limits": "There is no silicon channel, gate metal or fixed charge, and the layer was put at the interface by hand. The potentials have no explicit long-range electrostatics. PET-MAD's energies favour large dipoles more than r²SCAN's do, so it probably exaggerates differences between layers. The slab's free faces can set its gap. The melt's height is fixed by an assumed volume for each oxide, which the added thickness mostly repeats.", "note": "This is one small glass. Its step scatters from glass to glass by 0.6 to 1.2 V, depending on the layer, so only the mean of many is a prediction. A state's shares are as our DFT code divides it among the atoms, and another division would give other shares.", "caution": "Some of these results are doubtful; see the notes after them.", "zero_of_the_shifts": "The blank only adds HfO₂ to HfO₂, which should shift nothing, yet its vacuum step lies 0.26 ± 0.05 V from that of the stack with no layer, for an unknown cause. So the zero of these shifts is unsure by about that much, and those from the blank were mostly more negative than the measured ones. This layer's mean shift is negative from the blank and positive from the stack with no layer, so the calculation doesn't show which way it moves a threshold.", "threshold_shift_of_all_cells_V": {"mean": -0.174, "standard_error": 0.07, "cells": 122, "mean_from_the_stack_with_no_layer": 0.072}, "r2SCAN": {"vacuum_step_hafnia_less_silica_eV": -2.138, "slab_gap_eV": 3.026, "highest_filled_state_shares": {"O": 0.96, "Si": 0.03, "Hf": 0.0, "Sn": 0.01, "Nd": 0.0}, "lowest_empty_state_shares": {"O": 0.57, "Si": 0.03, "Hf": 0.03, "Sn": 0.36, "Nd": 0.01}, "threshold_shift_V": 0.749, "largest_force_left_eV_per_angstrom": 0.113, "dopants": {"Nd": {"effective_coordination_number": 5.32, "oxygen_bond_angstrom": 2.435, "share_of_its_oxygens_on_Si": 0.15, "share_of_its_oxygens_on_Hf": 0.69}, "Sn": {"effective_coordination_number": 4.79, "oxygen_bond_angstrom": 2.021, "share_of_its_oxygens_on_Si": 0.42, "share_of_its_oxygens_on_Hf": 0.42}}, "Si_O_Si_bridges": 43, "oxygens_on_one_Si": 10, "O_O_bonds": 0}, "structure_from_the_learned_potentials": {"cell_angstrom": [10.5, 10.5, 29.0], "elements": "O O O Si O O Si Si O O O O O O Si O O Si Si O O O Si O O Si Si Si Si O O O Si Si O O O O O O O O O Si O Si O O O O O O Si Si Si O Si O Si O Si O O Si O Si Si O O O O O O O Hf O O O Hf O O O Hf O O O O Hf Hf Hf O Hf Hf Hf O Hf Hf O Hf O Hf Hf O O O Hf Hf O O O O O Hf O O O Hf O O O Hf Hf O Hf O Hf Hf O O O O O O O O O Hf O O O O O O O O O Sn O O O O Nd O O Sn Sn O Sn O O Sn O Sn O O Nd O", "tags": "00101011101100111000011000001111010101111000110011001100011111110000110021212221121112122211212111211121221221111212221222212111111222112222121211111111111111111111111", "positions_angstrom": [[1.993, 1.491, 8.703], [4.124, 2.274, 7.307], [1.978, 9.552, 12.036], [9.264, 4.665, 5.782], [8.608, 8.955, 9.937], [5.684, 2.677, 5.275], [5.063, 9.709, 9.292], [3.283, 4.65, 13.396], [8.227, 0.981, 10.052], [8.797, 4.752, 7.337], [7.507, 6.73, 10.918], [1.163, 5.772, 9.583], [2.145, 7.383, 7.767], [10.11, 0.345, 8.459], [5.131, 4.19, 9.833], [0.011, 9.966, 14.521], [3.028, 6.04, 14.219], [0.971, 0.713, 7.696], [4.201, 2.12, 5.701], [4.209, 0.537, 5.339], [8.827, 8.846, 5.792], [3.107, 3.349, 14.408], [8.695, 10.312, 9.05], [0.707, 1.694, 6.413], [6.186, 9.282, 5.771], [2.077, 8.446, 6.534], [9.853, 7.606, 6.102], [4.667, 9.713, 6.16], [5.479, 1.451, 11.238], [6.679, 9.041, 11.857], [5.507, 3.006, 10.877], [6.371, 4.4, 8.787], [0.854, 7.152, 8.731], [9.053, 3.942, 11.295], [7.365, 2.613, 7.406], [3.651, 3.713, 9.338], [4.688, 10.034, 7.748], [3.89, 9.293, 10.365], [1.657, 6.902, 11.871], [0.76, 8.315, 9.912], [4.129, 0.871, 11.979], [10.065, 7.369, 7.728], [2.804, 2.816, 5.128], [7.881, 3.848, 8.324], [5.597, 0.636, 9.848], [8.319, 1.228, 11.647], [1.689, 9.894, 7.139], [1.978, 3.761, 7.405], [10.364, 4.84, 11.566], [7.832, 4.363, 12.235], [3.549, 8.567, 5.859], [7.71, 10.076, 7.795], [3.595, 9.808, 11.888], [1.304, 5.472, 11.213], [2.926, 2.761, 8.274], [8.186, 3.61, 5.109], [1.425, 3.113, 6.019], [6.123, 8.497, 9.371], [9.466, 9.406, 13.416], [10.153, 8.308, 12.462], [7.248, 8.25, 10.539], [9.345, 2.449, 11.847], [6.786, 1.332, 12.205], [1.001, 8.328, 11.531], [9.304, 6.249, 5.366], [7.235, 2.443, 5.784], [7.643, 9.903, 6.185], [7.726, 0.898, 5.493], [8.735, 3.772, 9.693], [2.422, 4.544, 12.005], [0.268, 4.088, 5.449], [0.856, 7.983, 5.55], [8.241, 4.911, 23.838], [9.298, 8.435, 20.173], [1.697, 3.158, 23.462], [4.705, 1.688, 16.275], [8.239, 1.411, 23.834], [0.225, 10.159, 22.077], [9.612, 8.408, 22.364], [4.101, 1.319, 20.131], [1.266, 10.048, 18.216], [0.223, 3.16, 22.075], [5.341, 8.484, 18.481], [4.069, 3.223, 18.395], [9.316, 4.83, 20.172], [2.948, 10.166, 21.879], [4.119, 8.451, 20.142], [1.697, 10.159, 23.465], [1.698, 6.657, 23.458], [6.948, 6.658, 23.466], [6.595, 3.246, 17.94], [2.626, 3.193, 19.779], [4.364, 8.411, 22.361], [2.688, 10.119, 19.757], [2.992, 8.411, 23.831], [7.854, 10.229, 19.764], [7.834, 6.661, 19.799], [7.979, 1.247, 15.862], [6.944, 3.158, 23.463], [6.881, 3.926, 15.186], [7.86, 3.141, 19.811], [10.486, 4.895, 18.472], [0.549, 1.41, 23.891], [6.735, 1.473, 19.864], [2.992, 4.908, 23.829], [9.611, 1.409, 22.363], [0.153, 1.413, 18.587], [5.8, 8.412, 23.891], [5.473, 3.158, 22.073], [1.189, 3.207, 18.269], [9.296, 1.414, 20.271], [1.596, 1.385, 20.013], [5.223, 1.412, 18.318], [2.95, 6.66, 21.875], [3.937, 6.81, 18.088], [5.476, 6.66, 22.076], [4.359, 1.408, 22.363], [0.55, 4.912, 23.888], [9.206, 10.337, 18.275], [8.199, 10.159, 21.88], [6.947, 10.159, 23.463], [9.609, 4.909, 22.363], [8.242, 8.409, 23.836], [5.233, 4.942, 18.454], [0.551, 8.406, 23.889], [2.603, 6.663, 19.726], [0.008, 8.323, 18.518], [4.713, 5.095, 16.393], [9.137, 6.609, 18.324], [1.133, 6.605, 18.175], [6.749, 4.9, 19.91], [8.198, 6.659, 21.88], [0.226, 6.658, 22.069], [5.799, 4.909, 23.888], [0.317, 1.197, 16.549], [1.55, 8.364, 20.025], [4.362, 4.909, 22.359], [5.798, 1.408, 23.889], [2.945, 3.154, 21.876], [2.99, 1.41, 23.839], [4.076, 5.057, 20.16], [8.195, 3.162, 21.879], [9.551, 8.433, 16.638], [5.478, 10.16, 22.07], [5.54, 8.089, 15.749], [6.633, 6.674, 13.791], [6.139, 8.593, 13.724], [4.26, 9.104, 13.227], [2.635, 8.423, 16.008], [6.761, 8.42, 19.96], [4.943, 4.494, 13.278], [7.984, 6.707, 16.004], [9.162, 2.933, 18.261], [4.973, 5.527, 10.719], [9.347, 10.365, 16.132], [8.155, 3.118, 16.446], [1.53, 4.941, 20.003], [4.952, 3.406, 15.241], [9.016, 0.065, 12.452], [6.506, 6.713, 18.066], [3.827, 6.885, 15.834], [8.132, 8.956, 14.363], [6.354, 5.587, 12.144], [9.324, 4.766, 16.498], [6.457, 10.164, 18.159], [2.437, 0.032, 15.966], [3.931, 10.172, 18.087]]}, "structure_after_r2SCAN": {"cell_angstrom": [10.5, 10.5, 29.0], "elements": "O O O Si O O Si Si O O O O O O Si O O Si Si O O O Si O O Si Si Si Si O O O Si Si O O O O O O O O O Si O Si O O O O O O Si Si Si O Si O Si O Si O O Si O Si Si O O O O O O O Hf O O O Hf O O O Hf O O O O Hf Hf Hf O Hf Hf Hf O Hf Hf O Hf O Hf Hf O O O Hf Hf O O O O O Hf O O O Hf O O O Hf Hf O Hf O Hf Hf O O O O O O O O O Hf O O O O O O O O O Sn O O O O Nd O O Sn Sn O Sn O O Sn O Sn O O Nd O", "tags": "00101011101100111000011000001111010101111000110011001100011111110000110021212221121112122211212111211121221221111212221222212111111222112222121211111111111111111111111", "positions_angstrom": [[1.993, 1.491, 8.703], [4.124, 2.274, 7.307], [1.997, 9.561, 11.978], [9.264, 4.665, 5.782], [8.624, 8.975, 9.916], [5.684, 2.677, 5.275], [5.092, 9.684, 9.262], [3.22, 4.66, 13.25], [8.228, 1.033, 10.006], [8.797, 4.752, 7.337], [7.528, 6.741, 10.888], [1.103, 5.75, 9.536], [2.145, 7.383, 7.767], [10.11, 0.345, 8.459], [5.134, 4.194, 9.796], [0.07, 9.986, 14.344], [2.964, 6.072, 14.03], [0.971, 0.713, 7.696], [4.201, 2.12, 5.701], [4.209, 0.537, 5.339], [8.827, 8.846, 5.792], [3.039, 3.385, 14.273], [8.695, 10.335, 9.034], [0.707, 1.694, 6.413], [6.186, 9.282, 5.771], [2.077, 8.446, 6.534], [9.853, 7.606, 6.102], [4.667, 9.713, 6.16], [5.513, 1.445, 11.192], [6.671, 9.074, 11.759], [5.534, 2.998, 10.824], [6.384, 4.421, 8.771], [0.854, 7.152, 8.731], [9.044, 3.967, 11.276], [7.365, 2.613, 7.406], [3.651, 3.714, 9.332], [4.688, 10.034, 7.748], [3.91, 9.27, 10.322], [1.71, 6.893, 11.782], [0.788, 8.337, 9.87], [4.151, 0.874, 11.924], [10.065, 7.369, 7.728], [2.804, 2.816, 5.128], [7.881, 3.848, 8.324], [5.642, 0.598, 9.829], [8.339, 1.26, 11.599], [1.689, 9.894, 7.139], [1.978, 3.761, 7.405], [10.317, 4.91, 11.577], [7.793, 4.366, 12.181], [3.549, 8.567, 5.859], [7.71, 10.076, 7.795], [3.609, 9.816, 11.822], [1.268, 5.471, 11.151], [2.926, 2.761, 8.274], [8.186, 3.61, 5.109], [1.425, 3.113, 6.019], [6.14, 8.458, 9.305], [9.514, 9.397, 13.268], [10.187, 8.261, 12.366], [7.266, 8.25, 10.472], [9.354, 2.482, 11.851], [6.81, 1.329, 12.181], [1.051, 8.321, 11.472], [9.304, 6.249, 5.366], [7.235, 2.443, 5.784], [7.643, 9.903, 6.185], [7.726, 0.898, 5.493], [8.747, 3.769, 9.682], [2.372, 4.501, 11.869], [0.268, 4.088, 5.449], [0.856, 7.983, 5.55], [8.162, 5.024, 23.508], [9.232, 8.556, 19.863], [1.617, 3.271, 23.132], [4.643, 1.701, 15.987], [8.159, 1.525, 23.504], [0.146, 10.272, 21.747], [9.532, 8.521, 22.033], [4.049, 1.423, 19.818], [1.23, 10.149, 17.9], [0.144, 3.273, 21.745], [5.308, 8.587, 18.094], [4.026, 3.319, 18.073], [9.263, 4.92, 19.843], [2.869, 10.279, 21.549], [4.065, 8.559, 19.793], [1.618, 10.272, 23.134], [1.618, 6.771, 23.128], [6.869, 6.772, 23.136], [6.558, 3.338, 17.618], [2.576, 3.312, 19.451], [4.284, 8.524, 22.03], [2.648, 10.22, 19.436], [2.912, 8.524, 23.5], [7.795, 10.332, 19.439], [7.775, 6.762, 19.482], [7.977, 1.332, 15.555], [6.865, 3.271, 23.133], [6.836, 3.917, 14.865], [7.813, 3.246, 19.481], [10.448, 5.014, 18.151], [0.469, 1.523, 23.56], [6.684, 1.579, 19.55], [2.912, 5.021, 23.498], [9.532, 1.522, 22.033], [0.111, 1.538, 18.282], [5.721, 8.526, 23.561], [5.394, 3.271, 21.742], [1.146, 3.324, 17.954], [9.241, 1.538, 19.949], [1.555, 1.494, 19.689], [5.182, 1.502, 18.02], [2.871, 6.774, 21.544], [3.913, 6.88, 17.777], [5.396, 6.774, 21.746], [4.279, 1.521, 22.033], [0.471, 5.025, 23.558], [9.167, 10.458, 17.975], [8.12, 10.272, 21.549], [6.867, 10.272, 23.132], [9.53, 5.022, 22.033], [8.162, 8.522, 23.506], [5.198, 5.032, 18.147], [0.471, 8.519, 23.559], [2.563, 6.772, 19.398], [-0.021, 8.422, 18.233], [4.726, 5.18, 16.103], [9.116, 6.721, 18.043], [1.106, 6.718, 17.851], [6.694, 4.994, 19.608], [8.119, 6.772, 21.55], [0.146, 6.772, 21.739], [5.72, 5.022, 23.557], [0.312, 1.314, 16.251], [1.496, 8.47, 19.723], [4.283, 5.022, 22.028], [5.718, 1.522, 23.559], [2.865, 3.268, 21.545], [2.911, 1.524, 23.508], [4.008, 5.155, 19.841], [8.116, 3.276, 21.548], [9.519, 8.537, 16.391], [5.398, 10.273, 21.74], [5.546, 8.216, 15.646], [6.539, 6.735, 13.712], [6.165, 8.678, 13.617], [4.27, 9.104, 13.154], [2.63, 8.497, 15.731], [6.705, 8.521, 19.598], [4.879, 4.514, 13.127], [7.989, 6.839, 15.815], [9.12, 3.037, 17.928], [4.963, 5.546, 10.657], [9.345, 10.473, 15.864], [8.137, 3.213, 16.117], [1.47, 5.06, 19.681], [4.92, 3.442, 15.01], [9.078, 0.049, 12.296], [6.498, 6.782, 17.758], [3.814, 6.977, 15.563], [8.164, 8.978, 14.204], [6.343, 5.612, 12.072], [9.247, 4.897, 16.205], [6.421, 10.276, 17.832], [2.409, 0.138, 15.748], [3.881, 10.292, 17.762]]}, "notes_on_the_results": {"known_limit": "Where our DFT code holds a lanthanide's 4f shell in the core, it uses pslibrary's PAW files with an added f projector. That projector was set by agreement with VASP, so a repeat in VASP isn't wholly independent. "}, "run_times": ["melt and quench of 2 cells with the learned potential PET-MAD, 64 runs (167 atoms): 2,183 to 5,127 s each on 4 vCPUs (AMD EPYC, Intel Xeon).", "r²SCAN relaxation in our DFT code, 128 runs (167 atoms): 126 to 1,354 s each on 16 vCPUs (AMD EPYC, Intel Xeon).", "HSE06 single point in our DFT code, 3 runs (167 atoms): 932 to 1,155 s each on 16 vCPUs (Intel Xeon)."]}